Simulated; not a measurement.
{"formula": "ScRhAuZn", "space_group": "I-4m2", "property": "orbital make-up of the electronic states", "method": {"name": "r²SCAN, with Löwdin's projections of the states", "program": "our DFT code", "known_error": "In our tests on 61 crystals, our DFT code and VASP agreed within 0.05 eV on a centre and 1 point on a share nine times in ten, but another choice of orbitals often changes a share by 10 to 60% of itself, and typically moves a centre by 0.1 eV, or by 0.3 for an early metal's d and 0.7 for a metal's p."}, "notes": ["Our DFT code projects the states on free atoms' orbitals, made orthogonal by Löwdin's method, and our own script averages over energy, so counts and shares are approximate.", "A shell's centre is the mean energy of the middle 80% of its filled states, over all its element's atoms, and its marks are the means around their 10% and 90% points. Its count includes its share of the bonds, so a formally empty shell has one too.", "In our tests against measurement (in arXiv:1505.05245 and arXiv:2007.11150), r²SCAN put the d states of Zn and Cd 1.6 to 3.2 eV too high.", "Energies are from the Fermi level, and states are counted down to −12 eV, or −17 for Sc 3d and Zn 3d. A shell may have gaps between its marks, so its centre is a mean and needn't be a level. Weight in a distant band can pull a mark far out, and the centre too.", "Densities of states are of both spins, and are converged to about 5%, except beside narrow peaks and in dips. Those at the Fermi level are averaged over about 0.1 eV, so beside a steep edge they take in its tail.", "The rest of the states lies in shells that aren't named, such as most elements' outer s, or in no orbital, as between the atoms. Most metals' empty p shells aren't projected on, so their neighbours' counts and shares take in part of that weight.", "The d shell of Sc is wide enough to take in part of the neighbours' states, so its weight in the filled states and at the Fermi level can be too high.", "These states are calculated without spin–orbit coupling, which would split Au 5d."], "values": {"filled_shells": {"Sc 3d": {"electrons_per_atom": 2.0, "centre_eV": -2.74, "lower_mark_eV": -6.3, "upper_mark_eV": -0.4}, "Rh 4d": {"electrons_per_atom": 8.6, "centre_eV": -2.36, "lower_mark_eV": -4.5, "upper_mark_eV": -1.4}, "Au 5d": {"electrons_per_atom": 9.6, "centre_eV": -5.54, "lower_mark_eV": -6.7, "upper_mark_eV": -4.0}, "Zn 3d": {"electrons_per_atom": 10.0, "centre_eV": -7.57, "lower_mark_eV": -7.7, "upper_mark_eV": -6.8}}, "states_at_the_fermi_level_per_eV_per_atom": 0.32, "mean_states_per_eV_per_atom_in_ranges_from_the_fermi_level": {"−1.5 to 0 eV": 0.43, "−0.3 to 0 eV": 0.31, "0 to 0.3 eV": 0.36, "0 to 1.5 eV": 0.53}, "shares_at_the_fermi_level_percent": {"Sc 3d": 43, "Rh 4d": 16, "Au 5d": 3, "Zn 3d": 1, "the rest": 38}, "states_at_the_fermi_level_per_eV_per_atom_of_its_element": {"Sc 3d": 0.54, "Rh 4d": 0.2, "Au 5d": 0.035, "Zn 3d": 0.008}}, "structure": {"cell": {"a": 4.115, "c": 7.485}, "sites": [["Sc", "2a", 0, 0, 0], ["Rh", "2c", 0, 0.5, 0.25], ["Au", "2d", 0, 0.5, 0.75], ["Zn", "2b", 0, 0, 0.5]], "relaxed_in": "r²SCAN", "starting_structure": "a calculated one from the Alexandria database"}, "ground_state": {"method": "r²SCAN", "program": "our DFT code", "energy_above_hull_meV_per_atom": 69, "magnetic_order": "none"}, "notes_on_the_results": {"notes": ["Within 1.5 eV of the Fermi level the density of states, per eV and atom and averaged over about 0.1 eV, is highest (0.80) at +1.15 eV. It stays above half of that from +0.68 to +1.48 eV. Within 1.5 eV of the Fermi level it is lowest (0.28) at +0.60 eV."]}, "run_times": {"this_property": ["Our DFT code, r²SCAN single point with density of states (4 atoms, 10×10×10 k-mesh, 18×18×18 k-mesh for the density of states): 42 s on 4 vCPUs (AMD EPYC)."]}}